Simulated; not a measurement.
{"formula": "Cu2MgGeSe4", "space_group": "I-42m", "property": "surface energy and band edges", "of": {"face": "(1 1 2)", "terminations": ["Cu2MgGe, with Se at 0.67 Å beneath it as cut", "3 Se, with Se at 0.19 Å beneath it as cut"]}, "method": {"name": "r²SCAN on a slab", "program": "dft"}, "notes": ["The cut breaks 3.6 Cu–Se (2.41 Å), 1.8 Ge–Se (2.40 Å) and 1.8 Mg–Se (2.59 Å) bonds per nm², for the two new faces together.", "The slab's two sides differ, so its energy and stress are their means, and any pair of numbers is in the order of the terminations.", "The slab is bare and stoichiometric. A learned potential (PET-OMat) chose its cut.", "The remaining notes are on the crystal's structure and ground state.", "r²SCAN puts Cu's and Ag's filled d levels too high, so such a compound's gap is typically 0.6 to 1.1 eV too narrow, and can close."], "caution": "Some of these results are doubtful; see the notes after them.", "values": {"mean_surface_energy_J_per_m2": null, "ionisation_energy_eV": null, "electron_affinity_eV": null}, "structure": {"cell": {"a": 5.72, "c": 11.06}, "sites": [["Cu", "4d", 0, 0.5, 0.25], ["Mg", "2a", 0, 0, 0], ["Ge", "2b", 0, 0, 0.5], ["Se", "8i", 0.2357, 0.2357, 0.3678]], "relaxed_in": "r²SCAN", "starting_structure": "a calculated one, made by putting other elements into a structure from the Materials Project or the Crystallography Open Database and relaxing it with the learned potential PET-OMat", "slab": {"atoms": 48, "thickness_A": 19.6, "surface_cell": {"a": 6.85, "b": 8.09, "gamma": 90.0}}}, "ground_state": {"method": "r²SCAN", "program": "dft", "energy_above_hull_meV_per_atom": 18, "magnetic_order": "none"}, "notes_on_the_results": {"notes": ["As cut, the slab seems to have an electric field inside, from a polar cut or from charge that passes between its sides, and it wasn't relaxed. Another termination of this face needn't have one. Such a field tilts a slab's levels, and makes its energy depend on its thickness. So its figures are unreliable, and none is given as a value."], "on_the_method": {"known_error": "None applies, since it gives no value."}}, "run_times": {"this_property": ["The learned potential PET-OMat, first guess at the structure, which DFT may not use (8 atoms): 10 s on 4 vCPUs (AMD EPYC).", "The learned potential PET-OMat, screening and relaxations of candidate slabs, 4 runs (at most 128 atoms): from 47 s (1 face) to 3.7 min (13 faces) on 16 vCPUs (Intel Xeon), summing to 6.7 min.", "r²SCAN relaxation in a fixed cell (24 atoms, 16 k-points, cell with vacuum, 5 steps): 69 s on 4 vCPUs (Intel Xeon 6975P-C).", "r²SCAN single point, 2 runs: 18 s (8 atoms, 175 k-points) and 38 s (24 atoms, 25 k-points, cell with vacuum) on 4 vCPUs.", "r²SCAN relaxation in a fixed cell, 10 runs (cell with vacuum): from 26 s (32 atoms, 16 k-points, 2 steps) to 3.9 min (64 atoms, 12 k-points, 7 steps) on 16 vCPUs (AMD EPYC), summing to 12 min.", "r²SCAN single point, 23 runs: from 16 s (48 atoms, 6 k-points, cell with vacuum) to 4.1 min (64 atoms, 48 k-points, cell with vacuum) on 16 vCPUs (AMD EPYC), summing to 32 min.", "r²SCAN single point, 10 runs: from 17 s (24 atoms, 9 k-points, cell with vacuum) to 3.1 min (8 atoms, 1,120 k-points) on 4 vCPUs (AMD EPYC), summing to 11 min.", "r²SCAN single point with band energies, 4 runs (cell with vacuum): from 41 s (32 atoms, 25 k-points, bands at 28 k-points) to 3.1 min (64 atoms, 15 k-points, bands at 17 k-points) on 16 vCPUs (AMD EPYC), summing to 7.3 min.", "r²SCAN single point with band energies, 2 runs (8 atoms, bands at 1 k-point): 7 s (75 k-points) and 9 s (5×5×5 k-mesh) on 4 vCPUs (AMD EPYC).", "HSE06 single point with band energies (8 atoms, 75 k-points, bands at 1 k-point): 19 s on 16 vCPUs (AMD EPYC).", "HSE06 single point, 5 runs (cell with vacuum): from 58 s (24 atoms, 9 k-points) to 5.0 min (48 atoms, 6 k-points) on 16 vCPUs (AMD EPYC), summing to 12 min.", "Together these used 20 vCPU-hours.", "These runs were for 7 cuts of its faces together."]}}